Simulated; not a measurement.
{"formula": "Sr3Cu2Cd2As4", "space_group": "P-3m1", "property": "orbital make-up of the electronic states", "method": {"name": "r²SCAN, with Löwdin's projections of the states", "program": "our DFT code", "known_error": "In our tests on 61 crystals, our DFT code and VASP agreed within 0.05 eV on a centre and 1 point on a share nine times in ten, but another choice of orbitals often changes a share by 10 to 60% of itself, and typically moves a centre by 0.1 eV, or by 0.3 for an early metal's d and 0.7 for a metal's p."}, "notes": ["Our DFT code projects the states on free atoms' orbitals, made orthogonal by Löwdin's method, and our own script averages over energy, so counts and shares are approximate.", "A shell's centre is the mean energy of the middle 80% of its filled states, over all its element's atoms, and its marks are the means around their 10% and 90% points. Its count includes its share of the bonds, so a formally empty shell has one too.", "In our tests against measurement (in arXiv:1505.05245 and arXiv:2007.11150), r²SCAN put the d states of Zn and Cd 1.6 to 3.2 eV too high.", "Energies are from the valence-band top, and states are counted down to −12 eV, or −17 for Cd 4d, As 4s and As 4p. A shell may have gaps between its marks, so its centre is a mean and needn't be a level. Weight in a distant band can pull a mark far out, and the centre too.", "The shares of the highest filled and the lowest empty state are means over any states that are degenerate with them. Those within 0.3 eV can differ, since a flatter band nearby can outweigh that state.", "The rest of the states lies in shells that aren't named, such as most elements' outer s, or in no orbital, as between the atoms. At the lowest empty state it is so large that the named shells are a poor description. Most metals' empty p shells aren't projected on, so their neighbours' counts and shares take in part of that weight.", "The empty d shell of Sr is projected on for the shares, and not for the counts.", "The d shell of Sr is wide enough to take in part of the neighbours' states, so its weight in the filled states can be too high."], "structure": {"cell": {"a": 4.347, "c": 16.021}, "sites": [["Sr", "1a", 0, 0, 0], ["Sr", "2c", 0, 0, 0.2631], ["Cu", "2d", "1/3", "2/3", 0.1326], ["Cd", "2d", "1/3", "2/3", 0.5609], ["As", "2d", "1/3", "2/3", 0.3819], ["As", "2d", "1/3", "2/3", 0.8684]], "relaxed_in": "r²SCAN", "starting_structure": "a calculated one, made by putting other elements into a structure from the Materials Project or the Crystallography Open Database and relaxing it with the learned potential PET-OMat"}, "values": {"filled_shells": {"Cu 3d": {"electrons_per_atom": 9.8, "centre_eV": -3.01, "lower_mark_eV": -3.8, "upper_mark_eV": -2.0}, "Cd 4d": {"electrons_per_atom": 10.0, "centre_eV": -9.47, "lower_mark_eV": -9.9, "upper_mark_eV": -9.0}, "As 4s": {"electrons_per_atom": 1.8, "centre_eV": -11.14, "lower_mark_eV": -11.9, "upper_mark_eV": -7.4}, "As 4p": {"electrons_per_atom": 4.7, "centre_eV": -2.88, "lower_mark_eV": -5.0, "upper_mark_eV": -1.3}}, "shares_within_0.3_eV_of_the_valence_band_top_percent": {"As 4p": 62, "Cu 3d": 24, "Sr 4d": 9, "the rest": 5}, "shares_within_0.3_eV_of_the_conduction_band_bottom_percent": {"Sr 4d": 64, "As 4p": 5, "As 4s": 2, "Cu 3d": 2, "the rest": 27}, "shares_of_the_highest_filled_state_percent": {"As 4p": 68, "Cu 3d": 23, "Sr 4d": 4, "the rest": 5}, "shares_of_the_lowest_empty_state_percent": {"As 4s": 39, "Cu 3d": 5, "As 4p": 4, "Sr 4d": 3, "the rest": 50}}, "ground_state": {"method": "r²SCAN", "program": "our DFT code", "energy_above_hull_meV_per_atom": 13, "magnetic_order": "none"}, "notes_on_the_results": {"notes": ["The remaining notes are on the crystal's structure and ground state.", "At its size, the gap in r²SCAN is typically 20 to 40% too narrow, by our tests, and can be under half the real one."]}, "run_times": {"this_property": ["Our DFT code, r²SCAN single point with density of states, 2 runs (11 atoms, 192 k-points, 900-point k-mesh for the density of states): 30 to 33 s each on 16 vCPUs (Intel Xeon).", "Of these, the runs added for the analysis of the shells (methods run: r²SCAN) used 8.8 vCPU-minutes.", "Of these, the runs added for the analysis of the band edges (methods run: r²SCAN) used 8.0 vCPU-minutes.", "A calculation may also rest on runs that weren't added for it."]}}